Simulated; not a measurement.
{"formula": "Ca2CuIn3", "space_group": "Pmm2", "property": "plasma frequency and Fermi velocity", "method": {"name": "r²SCAN", "program": "The DFT code and BoltzTraP2 26.3.1", "known_error": "In our tests on 28 metals, its plasma frequencies missed the measured ones by 13% in the median and were mostly too high, most of all in the magnets Fe and FeSn, at 1.7 and 2.6 times the measured."}, "notes": ["BoltzTraP2 interpolated the bands from 4284 irreducible k-points. The sums over the Fermi surface are at 300 K, without spin–orbit coupling. The plasma frequency is Drude's, unscreened. All electrons are taken to have one mean free path λ, which isn't calculated. Correlations that make electrons heavier are left out."], "values": {"plasma_frequency_eV": 4.93, "rms_fermi_velocity_1e5_m_per_s": 8.38, "resistivity_times_mean_free_path_1e-16_ohm_m2": 18.0, "lowest_plasma_frequency_eV": 3.23, "highest_plasma_frequency_eV": 7.12, "resistivity_times_mean_free_path_along_best_axis_1e-16_ohm_m2": 9.69, "resistivity_times_mean_free_path_along_worst_axis_1e-16_ohm_m2": 33.4}, "structure": {"cell": {"a": 3.714, "b": 4.786, "c": 8.364}, "sites": [["Ca", "1a", 0, 0, 0], ["Ca", "1b", 0, 0.5, 0.4695], ["Cu", "1c", 0.5, 0, 0.3082], ["In", "1c", 0.5, 0, 0.626], ["In", "1d", 0.5, 0.5, 0.1633], ["In", "1d", 0.5, 0.5, 0.817]], "relaxed_in": "r²SCAN", "starting_structure": "a calculated one from the Alexandria database"}, "ground_state": {"method": "r²SCAN", "program": "dft", "energy_above_hull_meV_per_atom": 56, "magnetic_order": "none"}, "notes_on_the_results": {"notes": ["The plasma frequency is 7.12 eV along a, 3.45 along b and 3.23 along c, with a root mean square of 4.93. On their own k-mesh, these sums have 0.33 states per eV and atom at the Fermi level.", "The resistivity times λ is 9.69 × 10⁻¹⁶ Ω m² along a, 29.9 along b and 33.4 along c, with a harmonic mean of 18.0.", "The remaining notes are on the crystal's structure and ground state.", "Another structure of this formula, one from the Materials Project in space group Cm, lies 17 meV per atom below the crystal."]}, "run_times": {"this_property": ["r²SCAN single point with band energies (6 atoms, 288 k-points, bands at 100 k-points): 37 s on 4 vCPUs (Intel Xeon).", "r²SCAN single point with band energies, 9 runs (6 atoms, 288 k-points): from 8 s (bands at 320 k-points) to 56 s (bands at 2,142 k-points) on 16 vCPUs, summing to 3.4 min.", "BoltzTraP2, band interpolation and Boltzmann transport, 4 runs (6 atoms, 6 bands): from 11 s (100 irreducible k-points) to 21 s (1,560 irreducible k-points) on 4 vCPUs (AMD EPYC), summing to 59 s.", "BoltzTraP2, band interpolation and Boltzmann transport (6 atoms, 6 bands, 4,284 irreducible k-points): 63 s on 32 vCPUs (Intel Xeon).", "Together these used 95 vCPU-minutes."]}}